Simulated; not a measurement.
{"formula": "Cs2BaI2Cl2", "space_group": "I4/mmm", "property": "band gap", "method": {"name": "HSE06, without phonons or spin–orbit coupling, but for the values that name the coupling", "program": "dft"}, "notes": ["The change that spin–orbit coupling makes to the gap is from HSE06 made self-consistent with it."], "structure": {"cell": {"a": 5.877, "c": 19.396}, "sites": [["Cs", "4e", 0, 0, 0.3681], ["Ba", "2a", 0, 0, 0], ["I", "4e", 0, 0, 0.1742], ["Cl", "4c", 0, 0.5, 0]], "relaxed_in": "r²SCAN+rVV10", "starting_structure": "a calculated one from the Alexandria database"}, "values": {"band_gap_eV": 4.99, "gap_type": "direct", "valence_top_at": "Γ", "conduction_bottom_at": "Γ", "least_direct_gap_eV": 4.99, "band_gap_with_spin_orbit_eV": 4.67, "least_direct_gap_with_spin_orbit_eV": 4.67}, "ground_state": {"method": "r²SCAN+rVV10", "program": "dft", "energy_above_hull_meV_per_atom": 97, "band_gap_eV": 4.51, "band_gap_with_spin_orbit_eV": 4.21, "magnetic_order": "none"}, "notes_on_the_results": {"on_the_method": {"known_error": "In our tests on ten ionic halides to which it gave 4 to 6 eV, HSE06 was 1.1 to 2.6 eV narrower than the measured band gap."}}, "run_times": {"this_property": ["HSE06 single point with band energies (7 atoms, 25 k-points, bands at 5 k-points): 20 s on 16 vCPUs (Intel Xeon).", "HSE06 single point (7 atoms, 16 k-points): 9 s on 16 vCPUs (Intel Xeon).", "HSE06+SOC single point (7 atoms, 16 k-points): 35 s on 16 vCPUs (Intel Xeon).", "Together these used 17 vCPU-minutes."]}}